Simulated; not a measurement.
{"formula": "(NH4)4(H6TeO6)2(P4O12)·2H2O", "space_group": "P-1", "property": "orbital make-up of the electronic states", "method": {"name": "r²SCAN+rVV10, with Löwdin's projections of the states", "program": "our DFT code", "known_error": "In our tests on 61 crystals, our DFT code and VASP agreed within 0.05 eV on a centre and 1 point on a share nine times in ten, but another choice of orbitals often changes a share by 10 to 60% of itself, and typically moves a centre by 0.1 eV, or by 0.3 for an early metal's d and 0.7 for a metal's p."}, "notes": ["Our DFT code projects the states on free atoms' orbitals, made orthogonal by Löwdin's method, and our own script averages over energy, so counts and shares are approximate.", "A shell's centre is the mean energy of the middle 80% of its filled states, over all its element's atoms, and its marks are the means around their 10% and 90% points. Its count includes its share of the bonds, so a formally empty shell has one too.", "What a shell has below the lowest energy that is counted, as in the 2s bands of N, O and F, is left out, so its count can be short.", "Energies are from the valence-band top, and states are counted down to −12 eV, or −17 for Te 5s. A shell may have gaps between its marks, so its centre is a mean and needn't be a level. Weight in a distant band can pull a mark far out, and the centre too.", "The shares of the highest filled and the lowest empty state are means over any states that are degenerate with them. Those within 0.3 eV can differ, since a flatter band nearby can outweigh that state.", "The rest of the states lies in shells that aren't named, such as most elements' outer s, or in no orbital, as between the atoms.", "These states are calculated without spin–orbit coupling, which would split Te 5p.", "The remaining notes are on the crystal's structure and ground state.", "In a crystal of molecules, the gap in r²SCAN+rVV10 was typically 35 to 45% narrower than by G₀W₀ in our tests."], "structure": {"cell": {"a": 7.35, "b": 8.398, "c": 11.702, "alpha": 103.34, "beta": 90.9, "gamma": 113.62}, "sites": [["N", "2i", 0.1466, 0.3359, 0.4183], ["N", "2i", 0.2211, 0.3807, 0.0433], ["H", "2i", 0.0283, 0.0705, 0.7906], ["H", "2i", 0.0265, 0.3332, 0.3697], ["H", "2i", 0.0734, 0.4182, 0.7471], ["H", "2i", 0.083, 0.3453, 0.0729], ["H", "2i", 0.0939, 0.3078, 0.4962], ["H", "2i", 0.1678, 0.9345, 0.8693], ["H", "2i", 0.1903, 0.239, 0.3735], ["H", "2i", 0.204, 0.2871, 0.9639], ["H", "2i", 0.2562, 0.1696, 0.7879], ["H", "2i", 0.2758, 0.5078, 0.03], ["H", "2i", 0.2644, 0.4618, 0.4377], ["H", "2i", 0.3277, 0.7124, 0.6183], ["H", "2i", 0.3174, 0.3719, 0.104], ["H", "2i", 0.3639, 0.0333, 0.2018], ["H", "2i", 0.4357, 0.8392, 0.048], ["H", "2i", 0.4642, 0.5041, 0.7402], ["P", "2i", 0.2148, 0.9086, 0.3889], ["P", "2i", 0.4496, 0.2007, 0.5888], ["Te", "2i", 0.3322, 0.7237, 0.8342], ["O", "2i", 0.0577, 0.7278, 0.3855], ["O", "2i", 0.1337, 0.4886, 0.8289], ["O", "2i", 0.1578, 0.1071, 0.8367], ["O", "2i", 0.1519, 0.8243, 0.8954], ["O", "2i", 0.1908, 0.0078, 0.3028], ["O", "2i", 0.23, 0.7048, 0.676], ["O", "2i", 0.2461, 0.0331, 0.5216], ["O", "2i", 0.4163, 0.7246, 0.9916], ["O", "2i", 0.3961, 0.2908, 0.6998], ["O", "2i", 0.4296, 0.9058, 0.3747], ["O", "2i", 0.4479, 0.6905, 0.4937], ["O", "2i", 0.4655, 0.0358, 0.1472], ["O", "2i", 0.472, 0.3624, 0.2265]], "relaxed_in": "r²SCAN+rVV10", "starting_structure": "a calculated one from the Materials Project"}, "values": {"filled_shells": {"N 2p": {"electrons_per_atom": 4.2, "centre_eV": -5.98, "lower_mark_eV": -6.5, "upper_mark_eV": -3.3}, "H 1s": {"electrons_per_atom": 0.4, "centre_eV": -6.05, "lower_mark_eV": -6.9, "upper_mark_eV": -4.2}, "P 3p": {"electrons_per_atom": 1.2, "centre_eV": -5.25, "lower_mark_eV": -9.6, "upper_mark_eV": -1.5}, "Te 5s": {"electrons_per_atom": 0.7, "centre_eV": -9.86, "lower_mark_eV": -10.0, "upper_mark_eV": -7.9}, "Te 5p": {"electrons_per_atom": 1.4, "centre_eV": -5.48, "lower_mark_eV": -6.7, "upper_mark_eV": -2.6}, "O 2p": {"electrons_per_atom": 5.0, "centre_eV": -2.4, "lower_mark_eV": -6.7, "upper_mark_eV": -0.2}}, "shares_within_0.3_eV_of_the_valence_band_top_percent": {"O 2p": 97, "N 2p": 1, "the rest": 1}, "shares_within_0.3_eV_of_the_conduction_band_bottom_percent": {"O 2p": 39, "Te 5s": 31, "H 1s": 13, "the rest": 17}, "shares_of_the_highest_filled_state_percent": {"O 2p": 98, "N 2p": 1, "the rest": 1}, "shares_of_the_lowest_empty_state_percent": {"O 2p": 32, "Te 5s": 27, "H 1s": 19, "the rest": 22}}, "ground_state": {"method": "r²SCAN+rVV10", "program": "our DFT code", "energy_above_hull_meV_per_atom": 40, "magnetic_order": "none"}, "run_times": {"this_property": ["Our DFT code, r²SCAN+rVV10 single point with density of states (68 atoms, 48 k-points, 360-point k-mesh for the density of states): 5.9 min on 16 vCPUs (Intel Xeon)."]}}